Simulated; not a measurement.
{"formula": "BiMgRuO6", "space_group": "P-31c", "property": "altermagnetism and spin splitting", "method": {"name": "r²SCAN", "program": "dft", "known_error": "Its classing of a given order agreed with a second analysis for all 137 antiferromagnets in our tests, so it is as sure as the calculated order and structure."}, "notes": ["These values belong to the calculated collinear order, which may well not be the real one, and another order would have others.", "The values leave out spin–orbit coupling.", "The remaining notes are on the crystal's structure and ground state.", "The magnetic orders were compared without spin–orbit coupling, which is strong on Ru, and can change which is lowest.", "r²SCAN can choose the wrong magnetic order, or give one to a crystal that really has none."], "caution": "The crystal's structure or ground state is in some doubt; see the notes after the results.", "values": {"is_altermagnet": false, "largest_spin_moment_within_a_sphere_μB": 1.37}, "structure": {"cell": {"a": 5.284, "c": 8.852}, "sites": [["Bi", "2c", "1/3", "2/3", 0.25], ["Mg", "2b", 0, 0, 0], ["Ru", "2d", "2/3", "1/3", 0.25], ["O", "12i", 0.0273, 0.3596, 0.629]], "relaxed_in": "r²SCAN", "starting_structure": "a calculated one from the Alexandria database"}, "ground_state": {"method": "r²SCAN", "program": "dft", "energy_above_hull_meV_per_atom": 80, "magnetic_order": "antiferromagnetic", "kind_of_order_is_decided_in_this_method": false}, "notes_on_the_results": {"notes": ["In the calculated order, spins are opposed in 2/3 of the Ru–Ru pairs at 5.28 Å and in 2/3 at 5.38 Å. The real crystal's pattern can be another.", "It isn't an altermagnet, since a translation takes one spin's atoms to the other's, which makes the two spins' bands the same at every k-point. None of the orders that were searched is one.", "The remaining notes are on the crystal's structure and ground state.", "The magnetic order is undecided, since the states that were compared may fill their orbitals differently.", "The ground state's band edges weren't searched for again with spin–orbit coupling, so its gap with that may be too wide.", "Without a U, the gap in r²SCAN of a compound with moments on an open d shell can be several times too narrow."]}}